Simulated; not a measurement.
{"step": "Rh(cod)(Cp)* → Rh(Cp)* + cod*", "abbreviations": {"cod": "1,5-cyclooctadiene, C8H12", "Cp": "cyclopentadienyl, C5H5"}, "face": "Rh(111)", "about": "Part of a network of reactions for the thermal atomic layer deposition of Rh on itself. The slab was cut from the crystal at rev-vdW-DF2's lattice (a = 3.811 Å), and is 6.6 Å thick, with its lowest 50% of atoms held. In rev-vdW-DF2's tests of this slab with Cl, CO and an adatom, a finer k-mesh than the energies' moved an energy of adsorption by up to 0.01 eV (0.6%), a wider cell (where the site was the same) by 0.04 eV (2.1%), and more held layers by 0.06 eV (3.0%), where the percentages are of those energies' mean size. The clean slab has no moment in rev-vdW-DF2, but r²SCAN+rVV10 has a magnetic state that is 3 meV an atom lower, which isn't used.", "method": "Plane-wave PAW DFT in our DFT code. rev-vdW-DF2 made the structures and vibrations, from starts that learned potentials proposed, and r²SCAN+rVV10, optB88-vdW and RPBE are single points on those structures. optB88-vdW is close kin to rev-vdW-DF2, so their agreement shows little, and RPBE has no dispersion, so it binds large fragments too weakly. A star marks what is adsorbed. Each fragment is alone in its cell on a clean face, where a film that grows is crowded and rough. Energies are electronic, with no zero-point energy unless they say so. The slab is Rh100, with its lowest 50 atoms held, in a cell of 1.57 nm² by 27.5 Å, with a dipole correction. Its k-mesh is 2×2 shifted for structures and 3×3 for energies, which are extrapolated from a Gaussian smearing of 0.2 eV. Each energy had a search for lower electronic states. rev-vdW-DF2's also tested for a magnet, and the other methods have spin only where it found one. Wavenumbers are with the slab held still, so by the reduced mass the stretch of a bond to one of its atoms is too low, by up to about half where that atom is much the lighter. Reactants and products are each at their lowest found, and apart, from runs that aren't among those timed here. For a metal complex that any cycle doses, a whole silane, H2, O2, O3 and N2O, that is only among the forms in which it lands from the gas. Free molecules and solids were relaxed in rev-vdW-DF2 too, in cells and meshes of their own, and each method has one cutoff for them and the slab. Atoms count as bonded within 1.22 times the sum of their covalent radii plus 0.1 Å, and hollows of different stacking aren't told apart.", "search": "The learned potential PET-MAD began 32 scans, and refined the lowest, which it also tried at 24 other places. Another learned potential climbed from 32 copies of the lowest tops. DFT tried 2 of the lowest paths, and a lower one may exist. Moves between sites and conformers are taken to be faster than the step. One calculator jumped between all these structures, which is the likely cause of any warning on its trajectory's energy.", "known_errors": ["Against 15 barriers of small molecules on Ru, Rh, Ir and NiAl, derived from measurements (three are those of functionals that match molecular beams, one of them RPBE), the mean absolute error was 0.41 eV (46% of the mean size) in rev-vdW-DF2, 0.50 (55%) in r²SCAN+rVV10, 0.35 (39%) in optB88-vdW and 0.16 (18%) in RPBE. On average rev-vdW-DF2 put the 7 from the gas 0.56 eV (77%) too low, the 5 splittings on the surface 0.29 eV (31%) too low and the 3 recombinations 0.28 eV (22%) too high. In rev-vdW-DF2, 29 differences between them of over 0.2 eV (0.87 on average) were 58% off, and 86% had the right sign. So rev-vdW-DF2 missed our pass mark (0.2 eV and 25%, with differences under 50% off and 85% right in sign). RPBE met it. Trends between faces are barely tested. No measured case had a halogen, a precursor or a large ligand, or was on Mo or a silicide.", "In all 26 whole reactions that were checked against tabulated enthalpies (of metal halides, carbonyls and RuO₄), all four methods put the way from the gaseous precursor to the film too far uphill, by a mean 1.6 to 1.9 eV a molecule (47% to 57% of the mean size). Their spread doesn't show this error, and how it's shared among the steps is unknown.", "A random 162 steps were searched again on PET-MAD alone, about three times as hard and from another seed. In rev-vdW-DF2 its top was over 0.1 eV lower (about 14% of a typical barrier) in 24, and that much higher in 11. Only 10 of the lower ones were converged saddles that lead to the products, and those were at most 0.5 eV lower.", "As a test of the program alone, VASP made r²SCAN+rVV10 single points on the same structures for 1099 steps of smaller fragments without spin. Its barriers differed from our DFT code's by a mean 0.004 eV (0.6% of their mean size), and by at most 0.03."], "outcome": "The top is a saddle that was converged on DFT's forces, with a negative curvature along its mode. DFT relaxations from its two sides gave the structures before and after it. Those could stop at 0.05 eV/Å, so either may be a shelf and no true minimum. It's the highest point of a path of several stages, not all of which DFT followed. The reactants are still whole on both sides of this saddle, so it only changes how they're bound. A further search went on from there towards the products, and its top lies 0.94 eV lower in rev-vdW-DF2.", "top_above_the_reactants_eV": {"rev-vdW-DF2": 1.72, "r²SCAN+rVV10": 1.81, "optB88-vdW": 1.58, "RPBE": 2.06, "range": "0.48 eV, 27% of their mean size (0.23 eV without RPBE)"}, "top_above_the_free_molecule_eV": {"rev-vdW-DF2": 0.18, "r²SCAN+rVV10": -0.12, "optB88-vdW": 0.08, "RPBE": 2.24, "range": "2.36 eV, 360% of their mean size (0.30 eV without RPBE)", "signs": "differ"}, "reaction_energy_eV": {"rev-vdW-DF2": -1.18, "r²SCAN+rVV10": -1.43, "optB88-vdW": -1.22, "RPBE": -0.45, "range": "0.98 eV, 92% of their mean size (0.25 eV without RPBE)", "signs": "agree"}, "rates": {"about": "By transition-state theory, at kT/h over the highest in free energy of the top and the two sides, with no tunnelling, diffusion or count of equivalent paths. Where two fragments meet, a constant is per site, and is to be multiplied by both coverages. The adsorbate's atoms vibrate harmonically on a rigid slab, with imaginary modes and those under 50 cm⁻¹ raised to that, which understates the entropy of what is loosely bound.", "°C": [200, 300, 400], "forward": {"rev-vdW-DF2_zero_point_change_to_the_top_eV": -0.16, "rev-vdW-DF2_prefactor_over_the_top_at_300_°C_per_s": "3.0e+13", "log10_rate_constant_per_s": {"rev-vdW-DF2": [-3.2, -0.3, 1.8], "r²SCAN+rVV10": [-4.1, -1.0, 1.2], "optB88-vdW": [-1.8, 0.9, 2.9], "RPBE": [-6.8, -3.2, -0.7], "range": [5.0, 4.1, 3.6], "range_without_RPBE": [2.3, 1.9, 1.7]}}, "backward": {"rev-vdW-DF2_zero_point_change_to_the_top_eV": -0.11, "rev-vdW-DF2_prefactor_over_the_top_at_300_°C_per_s": "1.3e+13", "log10_rate_constant_per_s": {"rev-vdW-DF2": [-16.7, -11.4, -7.7], "r²SCAN+rVV10": [-20.2, -14.3, -10.2], "optB88-vdW": [-15.6, -10.5, -6.9], "RPBE": [-12.4, -7.9, -4.7], "range": [7.8, 6.4, 5.5], "range_without_RPBE": [4.6, 3.8, 3.3]}}, "from_the_gas": {"about": "Of an ideal gas that is trapped at every collision, and then either leaves or takes this step, on 15 sites a nm².", "collisions_per_site_and_s_at_10_Pa": [4900.0, 4400.0, 4100.0], "log10_chance_per_collision": {"rev-vdW-DF2": [-4.9, -4.7, -4.5], "r²SCAN+rVV10": [-1.7, -2.0, -2.2], "optB88-vdW": [-3.8, -3.8, -3.8], "RPBE": [-26.8, -22.8, -19.9], "range": [25.1, 20.8, 17.7], "range_without_RPBE": [3.2, 2.7, 2.3]}}}, "in_rev-vdW-DF2": {"apart": {"Rh(cod)(Cp)*": "C to 1 Rh (×5)", "Rh(Cp)*": "Rh to 3 Rh", "cod*": "C to 1 Rh (×4); H to 1 Rh"}, "along_the_path": {"before": {"eV_against_the_top_on_the_structures_mesh": -1.35, "parting_Rh1–C14_Å": 2.12, "bonded": "H to 1 Rh"}, "top": {"eV_against_the_top_on_the_structures_mesh": 0.0, "parting_Rh1–C14_Å": 2.22, "bonded": "C to 1 Rh (×2); H to 1 Rh"}, "after": {"eV_against_the_top_on_the_structures_mesh": -0.95, "parting_Rh1–C14_Å": 2.24, "bonded": "Rh to 1 Rh; C to 1 Rh (×2); H to 1 Rh"}}, "at_the_top": {"bonds_to_the_slab_Å": {"C12–Rh(s)": [2.12], "C14–Rh(s)": [2.23], "H15–Rh(s)": [1.95]}, "own_bonds_Å": {"C2–C4": 1.36, "C4–C6": 1.5, "C6–C9": 1.54, "Rh1–C12": 2.4, "C9–C12": 1.53, "Rh1–H13": 1.93, "C12–H13": 1.19, "Rh1–C14": 2.22, "C12–C14": 1.47, "C14–H15": 1.18, "C14–C16": 1.52, "C2–C19": 1.5, "C16–C19": 1.55, "Rh1–C22": 2.2, "Rh1–C24": 2.23, "C22–C24": 1.44, "Rh1–C26": 2.25, "C24–C26": 1.42, "Rh1–C28": 2.25, "C26–C28": 1.44, "Rh1–C30": 2.23, "C22–C30": 1.43, "C28–C30": 1.43}, "bader_charge_e": 0.29, "bader_charges_e": {"Rh1": 0.42, "C2": -0.04, "C4": -0.05, "C6": 0.04, "C9": 0.04, "C12": -0.16, "C14": -0.24, "C16": 0.05, "C19": 0.05, "C22": -0.08, "C24": -0.07, "C26": -0.08, "C28": -0.07, "C30": -0.08}, "work_function_eV": {"clean": 5.42, "with_it": 3.83}, "d_band_centre_of_the_bonded_atoms_when_clean_eV": -1.77, "largest_move_of_a_slab_atom_Å": 0.1, "wavenumbers_cm-1": "199i 31 44 50 59 79 88 98 133 141 148 178 197 231 258 284 293 314 326 340 401 462 494 506 558 581 636 672 691 734 771 779 786 790 804 811 820 839 859 868 877 878 941 950 967 973 989 1000 1029 1029 1034 1058 1078 1103 1133 1166 1175 1198 1216 1236 1244 1270 1286 1305 1314 1316 1321 1334 1383 1387 1399 1406 1412 1419 1461 1592 2139 2146 2816 2858 2907 2950 2959 2961 2979 3003 3014 3044 3057 3061 3126 3145 3150", "structure_Å": "Rh1 0.00 0.00 3.29; C2 2.01 0.75 5.16; H3 1.81 -0.09 5.84; C4 1.10 1.75 5.12; H5 0.24 1.69 5.80; C6 1.19 3.02 4.32; H7 1.77 3.78 4.88; H8 0.17 3.44 4.22; C9 1.78 2.88 2.91; H10 1.52 3.80 2.36; H11 2.88 2.85 2.91; C12 1.26 1.67 2.13; H13 0.08 1.59 2.21; C14 1.92 0.37 2.24; H15 1.33 -0.56 1.83; C16 3.19 0.06 3.01; H17 3.25 -1.03 3.10; H18 4.08 0.36 2.42; C19 3.30 0.71 4.41; H20 4.04 0.13 4.99; H21 3.71 1.73 4.32; C22 -1.19 -1.85 3.17; H23 -1.13 -2.55 2.34; C24 -2.11 -0.74 3.27; H25 -2.84 -0.45 2.52; C26 -1.88 -0.09 4.52; H27 -2.40 0.78 4.89; C28 -0.85 -0.82 5.20; H29 -0.46 -0.59 6.19; C30 -0.42 -1.90 4.37; H31 0.34 -2.65 4.61; Rh(s) 0.85 2.10 0.10; Rh(s) 2.18 -0.22 0.10"}}, "notes": ["Rh(cod)(Cp)* is taken as it lands from the gas, with no full bond from its Rh to the slab. A form with one may be much lower, and may be the one in which it lands on another face.", "Whatever has over nine atoms other than H is in a wider cell than the rest. Each energy is taken against its own cell's clean slab.", "In RPBE the reactant lies above the free molecule at this structure, so that method's rates here mean little."], "run_times": ["a search for a fragment's poses with the learned potential PET-MAD (131 atoms): 1,422 s on 16 vCPUs (AMD EPYC).", "a search for a step's saddles with the learned potential PET-MAD, 2 runs (131 atoms): 5,758 to 8,951 s each on 16 vCPUs (AMD EPYC).", "rev-vdW-DF2 search for a saddle and its ends in our DFT code, with the learned potential PET-MAD choosing the steps, 3 runs (131 atoms): 3,388 to 10,929 s each on 16 vCPUs (AMD EPYC).", "rev-vdW-DF2 relaxation of a slab in our DFT code (100 atoms): 59 s on 16 vCPUs (AMD EPYC).", "rev-vdW-DF2 single point on a slab in our DFT code, with a search for lower electronic states, 2 runs (100 atoms): 39 to 933 s each on 16 vCPUs (AMD EPYC).", "r²SCAN+rVV10 single point on a slab in our DFT code, with a search for lower electronic states, 2 runs (100 to 131 atoms): 298 to 395 s each on 16 vCPUs (AMD EPYC).", "optB88-vdW single point on a slab in our DFT code, with a search for lower electronic states, 2 runs (100 to 131 atoms): 86 to 138 s each on 16 vCPUs (AMD EPYC).", "RPBE single point on a slab in our DFT code, with a search for lower electronic states, 2 runs (100 to 131 atoms): 68 to 108 s each on 16 vCPUs (AMD EPYC).", "searches for saddles and their ends with a learned potential, and not DFT (131 atoms): 38 s on one shared H100.", "rev-vdW-DF2 single point on a slab in our DFT code, with a search for lower electronic states (131 atoms): 668 s on 32 vCPUs (AMD EPYC).", "a run of our DFT code that needed more memory (131 atoms): 932 s on 16 vCPUs (AMD EPYC).", "rev-vdW-DF2 force constants of an adsorbate by finite differences in our DFT code (131 atoms): 2,780 s on 32 vCPUs (Intel Xeon).", "rev-vdW-DF2 force constants of an adsorbate by finite differences in our DFT code, 5 runs (131 atoms): 2,276 to 4,279 s each on 16 vCPUs (AMD EPYC, Intel Xeon)."]}